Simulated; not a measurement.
{"fragment": "SiH3N(CH3)2", "formula": "SiC2H9N", "covered_by": "I*, 10 in the cell, or 6.5 a nm²", "face": "TaSi₂(10-12)", "about": "Part of a network of reactions for the thermal atomic layer deposition of TaSi2 on itself. The slab was cut from the crystal at rev-vdW-DF2's lattice (a = 4.800, c = 6.586 Å), and is 7.6 Å thick, with its lowest 52% of atoms held and Si outermost. In rev-vdW-DF2 it had the lowest surface energy of 24 endings of 6 low-index faces that aren't polar, each in its smallest cell, at chemical potentials midway between those of the film's equilibria with its two neighbouring solids. In rev-vdW-DF2's tests of this slab with Cl, CO and an adatom, a finer k-mesh than the energies' moved an energy of adsorption by up to 0.009 eV (0.6%), a wider cell (where the site was the same) by 0.01 eV (0.7%), and more held layers by 0.06 eV (3.8%), where the percentages are of those energies' mean size.", "method": "Plane-wave PAW DFT in our DFT code. rev-vdW-DF2 made the structures and vibrations, from starts that learned potentials proposed, and r²SCAN+rVV10, optB88-vdW and RPBE are single points on those structures. optB88-vdW is close kin to rev-vdW-DF2, so their agreement shows little. RPBE has no dispersion, so it binds large fragments too weakly, to the slab and to each other. A star marks what is adsorbed. Energies are electronic, with no zero-point energy unless they say so. PET-MAD ran with D3 dispersion. The slab is Ta27Si60, with its lowest 45 atoms held, in a cell of 1.53 nm² by 27.5 Å, with a dipole correction. Its k-mesh is 2×2 shifted for structures and 3×3 shifted for energies, which are extrapolated from a Gaussian smearing of 0.2 eV. Each energy had a search for lower electronic states. rev-vdW-DF2's also tested for a magnet, and the other methods have spin only where it found one. In a bond or a structure the slab's atoms are marked (s) and the layer's (l), and z is from the slab's highest atom under the layer alone. Atoms count as bonded within 1.22 times the sum of their covalent radii plus 0.1 Å, and hollows of different stacking aren't told apart. Wavenumbers are with the slab held still, so by the reduced mass the stretch of a bond to one of its atoms is too low, by up to about half where that atom is much the lighter. The layer is held still too, so the stretch of a heavy atom's bond to one of its light atoms can be several times too low. The layer's copies are spectators, and whatever the equation names is added to them. Every structure has that same count, which stay whole on the slab but are arranged anew, and its energy is taken against the layer alone, as its own search arranged it, which needn't be the lowest way. What is added can squeeze the spectators into the rest of a small cell, which can cost more than on a wide face at this coverage. Only a metal atom that is added, bare or in a complex, may bond to spectators, and not if one of its ligands is their like. Any other bond to one counts as another species, and so as another step. Whether such a layer would form, or last at a process's temperature, isn't tested here.", "the_layer_alone_in_rev-vdW-DF2": {"copies_by_their_bonds": {"I to 1 Si and 1 Ta": 5, "I to 1 Si": 4, "I to 1 Ta": 1}, "it_rebuilds_the_face": "It moves atoms of the slab by up to about 0.8 Å."}, "known_errors": ["Against 9 binding energies of H, O and small molecules on Ru, Rh and Ir, derived from measurements, the mean absolute error was 0.33 eV (29% of the mean size) in rev-vdW-DF2, 0.49 (43%) in r²SCAN+rVV10, 0.33 (29%) in optB88-vdW and 0.29 (25%) in RPBE. In rev-vdW-DF2, all of them were too strong. RPBE's error is mostly that of NH₃ and two alkanes, which it binds too weakly or not at all. In rev-vdW-DF2, 7 differences between them of over 0.2 eV (0.61 on average) were 25% off, and 100% had the right sign. So rev-vdW-DF2 missed our pass mark (0.2 eV and 25%, with differences under 50% off and 85% right in sign). Trends between faces are barely tested. No measured case had a halogen, a precursor or a large ligand, or was on Mo or a compound.", "That check is of clean faces. Among spectators only two values were checked, water's binding among O on Ru and CO's barrier to burning among O on Rh (with 0.44 of a layer, against the measured 0.5), and the mean absolute error was 0.18 eV (20% of the mean size) in rev-vdW-DF2, 0.33 (37%) in r²SCAN+rVV10, 0.18 (21%) in optB88-vdW and 0.27 (30%) in RPBE. These are too few for a pass.", "A lower arrangement may exist. A fragment that is no step's reactant has seldom had such a start.", "Of 161 random states and tops on covered faces, a search twice as long from another seed found one lower by over 0.1 eV for 29 (18%), by 1.12 eV at most, and only a higher one for 25. It found one for 1 of the 2 that had none.", "In 14 random cases with no spin in the narrower cells, VASP's r²SCAN+rVV10 gave the saddles' heights over their two ends within 0.008 eV of this program's on average (1.0% of their mean size), and 0.04 eV at worst."], "search": "The learned potential PET-MAD relaxed 112 starts, and then 96 changes to the lowest. The starts brought the free molecule down onto the layer or into a hole in it, or took its poses from the clean face, so a lower form may lie behind a barrier. Some were set aside, as two spectators came within bonding distance (34 starts); it broke up (2 starts); one of the slab's atoms left its site (1 start); it bonded to a spectator (1 start). Another learned potential relaxed the lowest again. DFT relaxed 6 of the proposed structures.", "reaction": "SiH3N(CH3)2(g) → SiH3N(CH3)2*", "its_energy_eV": {"covered": {"rev-vdW-DF2": -0.44, "r²SCAN+rVV10": -0.47, "optB88-vdW": -0.57, "RPBE": 0.2, "range": "0.77 eV, 183% of their mean size (0.13 eV without RPBE)", "signs": "differ, but only by RPBE's"}, "clean": {"rev-vdW-DF2": -1.66, "r²SCAN+rVV10": -1.82, "optB88-vdW": -1.48, "RPBE": -0.51}}, "rise_from_the_clean_face_eV": {"rev-vdW-DF2": 1.22, "r²SCAN+rVV10": 1.36, "optB88-vdW": 0.9, "RPBE": 0.71, "range": "0.65 eV, 62% of their mean size (0.46 eV without RPBE)", "signs": "agree"}, "in_rev-vdW-DF2": {"bonded": "it lies clear of the slab", "bonded_on_the_clean_face": "N to 1 Si; Si to 1 Si and 2 Ta; H to 1 Ta (×2)", "bonds_to_the_slab_Å": "none, and the nearest contact is 4.47 Å", "own_bonds_Å": {"C1–N5": 1.46, "N5–C6": 1.46, "N5–Si10": 1.74, "Si10–H11": 1.5, "Si10–H12": 1.49, "Si10–H13": 1.49}, "bader_charge_e": -0.0, "bader_charges_e": {"C1": 0.34, "N5": -1.43, "C6": 0.34, "Si10": 2.76}, "work_function_eV": {"the_layer_alone": 4.92, "with_it": 4.79}, "wavenumbers_cm-1": "20 34 47 61 79 88 154 174 233 260 266 362 653 671 691 896 928 937 976 1051 1086 1131 1159 1256 1396 1420 1421 1431 1449 1468 2095 2154 2168 2859 2863 2926 2936 2993 3002", "to_the_nearest_spectators_Å": ["H4–I(l) 3.14", "H13–I(l) 3.29", "N5–I(l) 3.43"], "structure_Å": "C1 0.00 0.00 5.29; H2 -0.77 -0.78 5.21; H3 0.07 0.31 6.36; H4 -0.34 0.87 4.71; N5 1.27 -0.48 4.76; C6 2.30 0.56 4.76; H7 1.96 1.42 4.16; H8 2.54 0.93 5.78; H9 3.22 0.18 4.30; Si10 1.75 -2.11 5.09; H11 2.22 -2.34 6.50; H12 0.57 -2.99 4.84; H13 2.88 -2.46 4.18; I(l) -2.48 1.39 2.47; I(l) 4.89 -1.44 1.78; I(l) 1.15 -0.32 1.34"}, "notes": ["SiH3N(CH3)2* is bound differently on the clean face (N to 1 Si; Si to 1 Si and 2 Ta; H to 1 Ta (×2)), so the two faces' values are of unlike states."], "doubts": ["Some of these results are doubtful; see the notes after them."], "notes_on_the_results": {"doubts": ["SiH3N(CH3)2*, with the layer, moves an atom of the slab by about 0.8 Å, so it doesn't simply lie on the face as that was cut.", "In rev-vdW-DF2 1 of 6 starts of SiH3N(CH3)2* didn't stay as they were. The lowest of those became SiH2N(CH3)2* + H*, 1.87 eV above the given state, which may be short-lived.", "On PET-MAD 13 of 112 starts of SiH3N(CH3)2* broke up, so it may split where it reaches the slab, as most of those starts put it in a ready hole in the layer. Its state is only the lowest that stayed whole.", "In rev-vdW-DF2 1 of 3 starts of SiH3N(CH3)2* on the clean face didn't stay as they were. The lowest of those became SiH2N(CH3)2* + H*, 0.13 eV above the given state, which may be short-lived."]}, "run_times": ["a search for a fragment's layers with the learned potential PET-MAD (103 atoms): 1,424 s on 16 vCPUs (AMD EPYC).", "anneals by molecular dynamics, and relaxations with a learned potential, and not DFT (97 atoms): 120 s on one shared H100.", "relaxations with a learned potential, and not DFT, 2 runs (97 to 110 atoms): 1 to 2 s each on one shared H100.", "rev-vdW-DF2 relaxation of a slab in our DFT code, 10 runs (97 to 110 atoms): 125 to 1,237 s each on 16 vCPUs (AMD EPYC, Intel Xeon).", "rev-vdW-DF2 single point on a slab in our DFT code, with a search for lower electronic states, 5 runs (97 to 110 atoms): 62 to 1,440 s each on 16 vCPUs (AMD EPYC, Intel Xeon).", "a search for a fragment's poses with the learned potential PET-MAD (100 atoms): 940 s on 16 vCPUs (AMD EPYC).", "a search for a fragment's poses among spectators with the learned potential PET-MAD (110 atoms): 2,039 s on 16 vCPUs (Intel Xeon).", "r²SCAN+rVV10 single point on a slab in our DFT code, with a search for lower electronic states, 3 runs (97 to 110 atoms): 267 to 335 s each on 16 vCPUs (AMD EPYC).", "optB88-vdW single point on a slab in our DFT code, with a search for lower electronic states, 3 runs (97 to 110 atoms): 85 to 115 s each on 16 vCPUs (AMD EPYC).", "RPBE single point on a slab in our DFT code, with a search for lower electronic states, 3 runs (97 to 110 atoms): 93 to 186 s each on 16 vCPUs (AMD EPYC, Intel Xeon).", "rev-vdW-DF2 force constants of an adsorbate by finite differences in our DFT code, 3 runs (110 atoms): 692 to 1,086 s each on 16 vCPUs (AMD EPYC).", "rev-vdW-DF2 relaxation with a molecule's height held in our DFT code, with the learned potential PET-MAD choosing the steps, 2 runs (110 atoms): 375 to 433 s each on 16 vCPUs (AMD EPYC)."]}